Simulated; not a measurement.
{"material": "amorphous Si₄₁B₂₉Ca₁₆Y₁₄ oxide", "nominal_atomic_percent": {"B": 11.05, "Ca": 6.1, "O": 61.9, "Si": 15.62, "Y": 5.33}, "how_its_cells_were_made": "The learned potential PET-MAD-S 1.6 cooled 6 melts of about 98 atoms (starting temperature 3900 to 4500 K) at 110 to 120 K/ps, with its pressure corrected to DFT's, to 45% of their starting temperature, and then to 300 K in a few ps. VASP, in r²SCAN+rVV10 without spin, then relaxed each glass's atoms and volume at 0 K. Springs kept the hot anions from pairing. So fast a quench leaves more disorder than a real glass has, and the composition may really crystallise or unmix.", "cell": "Number 5 of 6. One cell's values scatter about the glass's.", "atoms_in_the_cell": {"B": 11, "Ca": 6, "O": 62, "Si": 16, "Y": 5}, "structure": {"method": "A learned potential's quench, last relaxed in r²SCAN+rVV10 by our DFT code.", "cubic_cell_side_angstrom": 11.046, "positions_angstrom": {"B": [[9.28, 7.76, 1.93], [9.93, 2.7, 8.85], [1.93, 0.68, 7.78], [9.88, 7.81, 6.17], [2.82, 3.93, 1.74], [4.24, 8.24, 2.29], [7.38, 2.54, 10.86], [8.88, 2.43, 1.94], [9.24, 1.36, 4.24], [5.63, 8.72, 0.17], [3.74, 6.55, 0.56]], "Ca": [[0.43, 3.56, 0.32], [10.28, 10.71, 6.46], [4.47, 3.68, 10.22], [2.38, 3.87, 6.87], [6.99, 10.45, 6.5], [6.86, 5.88, 0.54]], "O": [[1.83, 4.85, 2.17], [4.16, 7.54, 8.29], [8.61, 8.57, 2.77], [3.47, 0.76, 3.48], [5.73, 0.49, 1.27], [9.86, 3.25, 1.75], [6.92, 9.88, 4.11], [9.74, 10.93, 1.81], [8.67, 10.74, 8.09], [6.57, 8.0, 10.56], [4.58, 1.3, 9.99], [9.04, 6.74, 10.04], [5.12, 6.67, 6.03], [1.24, 0.27, 2.29], [0.12, 9.32, 3.48], [9.73, 6.63, 5.37], [10.41, 0.64, 4.19], [2.36, 9.29, 5.06], [0.16, 4.8, 4.12], [10.58, 3.8, 9.26], [8.75, 1.45, 5.55], [6.75, 8.2, 7.52], [3.44, 9.49, 2.46], [4.61, 9.21, 6.44], [1.69, 1.96, 7.59], [2.77, 5.02, 4.6], [4.89, 9.72, 10.61], [3.14, 0.35, 0.72], [2.96, 6.96, 10.54], [4.7, 5.62, 0.37], [3.83, 3.59, 2.63], [0.26, 4.95, 6.72], [0.2, 5.82, 10.92], [5.51, 8.47, 1.53], [6.77, 3.73, 10.87], [5.92, 10.97, 8.24], [3.23, 4.99, 8.66], [1.04, 10.68, 7.64], [8.89, 8.88, 5.51], [9.94, 1.51, 9.57], [10.21, 8.16, 1.0], [9.11, 2.74, 7.72], [8.51, 1.84, 3.21], [3.51, 7.16, 1.77], [5.34, 5.34, 3.8], [6.84, 3.09, 6.36], [4.43, 3.32, 5.31], [5.55, 0.89, 5.52], [3.23, 0.11, 8.04], [7.98, 1.97, 0.97], [1.36, 7.09, 3.81], [9.1, 4.08, 5.44], [8.97, 6.41, 1.65], [7.11, 7.18, 4.38], [8.28, 10.41, 10.56], [4.68, 2.29, 7.63], [2.69, 3.4, 0.54], [7.43, 1.74, 9.73], [4.67, 7.95, 3.72], [1.66, 7.14, 8.3], [0.21, 8.43, 5.93], [9.68, 7.7, 7.57]], "Si": [[10.34, 5.14, 5.45], [4.14, 4.29, 4.04], [2.83, 11.03, 2.26], [8.56, 0.56, 9.49], [8.43, 2.9, 6.3], [1.06, 8.52, 4.51], [5.42, 2.33, 6.15], [5.25, 7.89, 7.12], [7.88, 8.59, 4.25], [5.54, 6.8, 4.46], [1.52, 5.5, 3.63], [4.64, 0.19, 0.17], [3.02, 6.54, 8.99], [4.68, 0.83, 8.43], [10.0, 6.66, 0.3], [10.9, 10.79, 2.84]], "Y": [[8.14, 8.6, 9.1], [2.41, 9.04, 7.26], [10.79, 5.99, 8.61], [4.5, 10.21, 4.42], [7.65, 10.73, 1.68]]}}, "density": {"method": "The volume that VASP's r²SCAN+rVV10 gave after the learned potential's quench.", "known_error": "It was 4% from the measured density (root mean square) in 45 oxide glasses and dense films.", "g_per_cm3": 2.77}, "thermal_conductivity": {"method": "Calculated by the harmonic theory of Allen and Feldman, in r²SCAN+rVV10 without spin, by our plane-wave PAW DFT code. That relaxed the cell's atoms again at its volume, to 0.003 eV/Å, and found its force constants by perturbation theory, at 500 eV and Γ. They were interpolated to 4×4×4 wavevectors, with the long-ranged forces of the Born charges. A mode's diffusivity sums its couplings to the others by the heat flux, and we gave that sum's delta function a Gaussian's standard deviation of 1.5 meV, which is four spacings of the lower half of the modes. The modes have Bose–Einstein statistics, and the structure is frozen at every temperature. Anharmonicity, the long free paths of sound waves, any electrons' heat and a film's interfaces are left out.", "known_error": "It usually reads low, and it failed its check on films. For about 55 bulk oxide glasses at room temperature, it gave a median 0.8 of the measured value, and 0.65 to 1.1 for eight in ten. About a quarter of those were measured as diffusivities, which we multiplied by our own heat capacities. For 19 oxide and nitride films the median was 0.8 too, but that range was 0.5 to 1.6, and it predicted the changes between one laboratory's films no better than assuming none. In–Zn and In–Ga–Zn oxides read 0.45 to 0.75, and no oxide of Hf or Zr could be checked. Other temperatures are nearly unchecked, and the cold values can be much lower still, as Si₃N₄'s was at 100 K.", "at_300_k_w_per_m_k": 0.716, "along_x_y_and_z_at_300_k_w_per_m_k": [0.724, 0.682, 0.742], "by_temperature_w_per_m_k": {"100 K": 0.401, "150 K": 0.53, "200 K": 0.613, "250 K": 0.672, "300 K": 0.716, "400 K": 0.776, "500 K": 0.814, "600 K": 0.839}}, "dielectric_response": {"method": "Perturbation theory in r²SCAN+rVV10 by our DFT code, on a shifted 2×2×2 mesh, with the ions' part from the harmonic modes at Γ. One soft mode can dominate that part in a cell.", "known_error": "These weren't themselves checked against measurements. In 356 oxide cells both constants were a median 2% above those of a method in VASP, whose static constant erred by about 25% against measured oxides. That one was 1.6 to 1.8 times too high for five of nine films with much La or Zr, and only 0.4 to 0.6 of the four highest measured constants, those of Nb₂O₅, SrTa₂O₆, LaLuO₃ and a bismuth borate.", "electronic_dielectric_constant": 2.53, "static_dielectric_constant": 6.85, "mean_born_charges_e": {"B": 2.22, "Ca": 2.36, "O": -1.72, "Si": 3.17, "Y": 3.47}}, "run_times": ["r²SCAN+rVV10 relaxation, perturbation theory with a field and Allen–Feldman sums in our DFT code (100 atoms): 543 s on 16 vCPUs (AMD EPYC)."]}